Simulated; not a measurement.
{"formula": "BaBPO5", "space_group": "P3_121", "property": "large polarons", "method": {"name": "r²SCAN, by Fröhlich's model and Feynman's solution of it, from the band masses, the Born charges and the vibrations at Γ", "program": "dft", "known_error": "In our tests on six simple semiconductors and halides, the electrons' coupling lay within 20% of the value that follows from measurements in five (listed by Devreese, arXiv:cond-mat/0004497) and was half of it in CuCl (whose measured phonon we took from memory), and holes, edges of d or f bands and compounds of Pb, Bi or Po weren't tested."}, "notes": ["Masses are in electron masses, at the polar phonons' energy from each band edge, and α is the Fröhlich coupling. The model leaves out short-range forces, which can trap a carrier whatever its α.", "The remaining notes are on the crystal's structure and ground state.", "The gap in r²SCAN is typically 20 to 30% too narrow, by our tests."], "caution": "Some of these results are doubtful; see the notes after them.", "values": {"electron_frohlich_coupling": 2.82, "electron_polaron_binding_meV": 162, "electron_polaron_mass_m_e": 0.88, "hole_frohlich_coupling": 5.82, "hole_polaron_binding_meV": null, "hole_polaron_mass_m_e": null, "mean_longitudinal_polar_phonon_meV": 55}, "structure": {"cell": {"a": 7.136, "c": 6.996}, "sites": [["Ba", "3a", 0.3939, 0, "1/3"], ["B", "3a", 0.9068, 0, "1/3"], ["P", "3b", 0.389, 0, "5/6"], ["O", "3b", 0.9596, 0, "5/6"], ["O", "6c", 0.1391, 0.3216, 0.0368], ["O", "6c", 0.1432, 0.5702, 0.2994]], "relaxed_in": "r²SCAN", "starting_structure": "a calculated one from the Materials Project"}, "ground_state": {"method": "r²SCAN", "program": "dft", "energy_above_hull_meV_per_atom": 0, "magnetic_order": "none"}, "notes_on_the_results": {"notes": ["ε∞ is 2.76 and ε₀ is 7.82, and 1/ε∞ − 1/ε₀, as a mean over directions, is 0.234. The longitudinal polar modes that screen most lie between 21 and 151 meV. One mean stands for them only roughly.", "Electrons, at Γ: the conductivity mass is 0.49, and α uses ⟨√m⟩² = 0.49. Summed over the polar modes, α is 2.82, and with a mean phonon of 55 meV the length √(ħ/2mω) is 11.8 Å. The polaron is bound by 162 meV, and its mass is 0.88.", "Holes, at Γ: the conductivity mass is 1.8, and α uses ⟨√m⟩² = 2.1. Summed over the polar modes, α is 5.82, and with a mean phonon of 55 meV the length √(ħ/2mω) is 5.8 Å. The polaron is bound by 353 meV, and its mass is 20. With the band's anisotropy, the coupling is taken to add to the polaron's mass as α = 6.71 would in a round band. By direction and band, the masses run from about 0.93 to 3.7 or more, so one mass stands for them only roughly. The polaron's binding and mass count as no value, since so strongly coupled a carrier may well trap itself and hop, which a large polaron's model doesn't describe."]}, "run_times": {"this_property": ["r²SCAN DFPT Γ-point phonons, permittivity and Born charges with their ground state (24 atoms, 48 k-points, further k-points of its own for the field's response): 60 s on 16 vCPUs (AMD EPYC).", "r²SCAN single point with band energies (24 atoms, 48 k-points, bands at 56 k-points): 18 s on 16 vCPUs (AMD EPYC).", "r²SCAN single point with band energies, 3 runs (24 atoms, 48 k-points): from 22 s (bands at 3 k-points) to 26 s (bands at 15 k-points) on 4 vCPUs (AMD EPYC), summing to 73 s.", "Together these used 26 vCPU-minutes."]}}